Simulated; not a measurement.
{"series": "The resistance of the (31-42) twin boundary in WC type conductors", "what_changes": "the conductor, and with it any crystal structure and the boundary's lowest form, such as which element lies on its plane", "about": "These values are gathered from the members' own records, and the series may have further members that aren't given here. A pair of members is compared in the methods that have both. The methods disagree on it if two put it in opposite orders, each by more than any stated margin, and it's otherwise too close to tell if one is within that margin. Signs are counted likewise. A percentage is null where the mean size is within the margin. Agreement between methods doesn't show that they're right.", "quantities": [{"quantity": "the specific resistance at 300 K, in fΩ m²", "methods_and_checks": [{"for": ["MoP (WC type)", "TaN (WC type)"], "about": "Landauer transmission from plane-wave DFT, in r²SCAN, PBEsol and LAK (the meta-GGA of Lebeda, Aschebrock and Kümmel), across one flat, ordered boundary that r²SCAN relaxed from potentials' proposals. The resistance leaves out the perfect crystals' ballistic one. We found no usable measurement of the resistance of a boundary or fault in such a compound. On elemental metals' clean boundaries this method missed its lab check, as in earlier studies, since real polycrystals resisted up to several times as much."}, {"for": ["WC (WC type)"], "about": "Landauer transmission from plane-wave DFT, in r²SCAN, PBEsol, LAK (the meta-GGA of Lebeda, Aschebrock and Kümmel) and PBEsol+SOC (with spin–orbit coupling), across one flat, ordered boundary that r²SCAN relaxed from potentials' proposals. The resistance leaves out the perfect crystals' ballistic one. We found no usable measurement of the resistance of a boundary or fault in such a compound. On elemental metals' clean boundaries this method missed its lab check, as in earlier studies, since real polycrystals resisted up to several times as much."}], "members": [{"member": "MoP (WC type)", "r²SCAN": 2.13, "PBEsol": 2.02, "LAK": 2.26}, {"member": "TaN (WC type)", "note": "Few or none of the search's random starts led straight to this form, so a lower one may well exist. In r²SCAN, PBEsol and LAK: a crystal has few channels. ", "r²SCAN": 115.0, "PBEsol": 58.5, "LAK": 152.0}, {"member": "WC (WC type)", "r²SCAN": 6.68, "PBEsol": 5.81, "LAK": 7.55, "PBEsol+SOC": 6.5}], "agreement": {"margin": 0.02, "all methods": {"on_each_member's_sign": {"agree": 3, "disagree": 0}, "on_each_pair's_order": {"agree": 3, "disagree": 0}}, "PBEsol against r²SCAN": {"on_each_member's_sign": {"agree": 3, "disagree": 0}, "on_each_pair's_order": {"agree": 3, "disagree": 0}, "mean_difference": -19.2, "mean_absolute_difference_as_percent_of_the_mean_size": 46.4, "mean_absolute_difference_in_changes_between_members_as_percent_of_their_mean_size": 50.0}, "LAK against r²SCAN": {"on_each_member's_sign": {"agree": 3, "disagree": 0}, "on_each_pair's_order": {"agree": 3, "disagree": 0}, "mean_difference": 12.7, "mean_absolute_difference_as_percent_of_the_mean_size": 30.7, "mean_absolute_difference_in_changes_between_members_as_percent_of_their_mean_size": 32.7}}}]}